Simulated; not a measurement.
{"subject": "Diffusion of one Ag adatom at an A step (with a square microfacet) of Pt(111)", "series": ["Adatoms at an A step (with a square microfacet) of Pt(111), in which the adatom changes", "Ag adatoms at an A step (with a square microfacet) of metals' close-packed faces, in which the substrate's metal changes"], "substrate": "The cell has Pt₈₀ and one adatom, in 11.08 × 11.42 Å at 90°, and is 24.5 Å high. It was cut from the fcc crystal (a = 3.918 Å in PBEsol), with close-packed rows along x, and its lowest 40 atoms are held. The slab is the vicinal (3 2 2) face, whose straight steps have no kinks and lie only four or five rows apart. The clean slab was relaxed in each semilocal method, also from one random shake, which found nothing lower by over 0.02 eV. No other reconstruction was tried, whatever the real face does.", "method": {"PBEsol": "Plane-wave PAW in the DFT code, with a cutoff of 420 eV (the middle of a smooth one), 3 × 3 k-points centred on Γ, Gaussian smearing of 0.15 eV extrapolated to zero, and a dipole correction. Sites and saddles were run without spin, unless a test of each found a lower magnetic state. Each site and saddle is converged to 0.03 eV/Å on DFT's own forces, and each saddle's DFT curvature along its path is negative or nearly zero, unless a doubt says otherwise. Forces had an SCF tolerance of 1e-6 eV an atom, which is looser than the default. Each energy had the default, and the program's search for lower electronic states. In a magnetic slab that search keeps the order of the slab's moments.", "r²SCAN+rVV10": "Converged in the same way at its own lattice constant (+0.2%), with a cutoff of 570 eV. Its points began at PBEsol's, and it had no search of its own for other sites or paths.", "RPBE": "Converged in the same way at its own lattice constant (+1.9%), with a cutoff of 420 eV. Its points began at PBEsol's, and it had no search of its own for other sites or paths.", "search": "The learned potential PET-MAD-S v1.6.0 and then PET-OMAD-S v1.0.0, corrected to this case's 35 PBEsol points, proposed the structures. From 19 unlike places it found 6 sites and traced 4 paths between sites, and 3 exchanges with one surface atom, of which DFT followed the lowest if it came within about 0.6 eV of the hops. Every energy here is DFT's, but which sites a saddle joins, and the stability of each point in other directions, rest on that corrected potential. An exchange that DFT didn't follow can still end far below the adatom's lowest site.", "left_out": "The energies have no zero-point or thermal part, and no spin–orbit coupling. The cell is neutral, and the surface has no defects but those named."}, "known_errors": ["Against 5 measured barriers along steps, r²SCAN+rVV10's median error is 35% (0.27 eV), and against 10 measured Ehrlich–Schwoebel barriers it is 0.15 eV (120% of their mean size), with 0.68 eV the worst. PBEsol's are 39% and 136%, and RPBE's 30% and 98%. Always guessing the median measured value would err by 18% and 0.05 eV (44%), so both miss our marks. It was noticed afterwards that one measured descent probably counts from a trap at the step's brink. Counted so, r²SCAN+rVV10's median error falls to 0.10 eV (85%), which still misses. Real steps have kinks, at which descent can be easier. On flat faces, mostly of metals, r²SCAN+rVV10's barriers have a median error of 26% against 87 measurements, which misses our mark of 20%.", "Against 26 measured adsorption energies of metal atoms, nearly all on metals, r²SCAN+rVV10's median error is 26% (0.53 eV; always guessing the measured median gives 15%), and it binds too strongly in 21. That misses our mark of 10%.", "A harder search from other starts, begun on another potential, was made for 7 random cases of this sort (1 slower one had not ended, and may do worse). It changed none of 27 barriers by over 0.03 eV, and 1 more had a value in only one of the searches. Rearranged structures are only met by chance, and it met one over 0.1 eV below the usual search's lowest in none of those cases.", "In 4 random cases at steps, one more layer with a finer k-mesh and more vacuum changed barriers by a mean of 0.02 eV (4% of their mean size) and at most 0.05 eV, and adsorption energies by a mean of 0.01 eV (1% or less of their mean size) and at most 0.01 eV. It changed one case's Ehrlich–Schwoebel barriers by more, from +0.09 to -0.06 eV by a hop, and from -0.07 to -0.16 by exchange. Wider terraces weren't tried. "], "meanings": "An adsorption energy is from the clean slab and the free atom, and is negative where the atom binds. The terrace's hop runs along the step, between the first and second rows behind the edge's own. A barrier for descending counts from the lowest site at the brink, or from the terrace's if the brink has none. An Ehrlich–Schwoebel barrier is the descent's saddle less that of the terrace's hop. In an exchange the adatom takes the place of an atom of the edge, and pushes it out to the step's foot. Exchange on the terrace and along the foot isn't covered, though on some (100) faces it is the terrace's easier move.", "doubts": ["Some of these results are doubtful; see the notes after them."], "energies_eV": {"barrier for hopping on the terrace": {"PBEsol": 0.129, "r²SCAN+rVV10": 0.126, "RPBE": 0.095}, "barrier for hopping along the step's foot": {"PBEsol": 0.412, "r²SCAN+rVV10": 0.363, "RPBE": 0.301}, "barrier for descending by a hop": {"PBEsol": 0.232, "r²SCAN+rVV10": 0.266, "RPBE": 0.145}, "Ehrlich–Schwoebel barrier, by a hop": {"PBEsol": 0.035, "r²SCAN+rVV10": 0.11, "RPBE": -0.011}, "energy at the step's foot, from the terrace": {"PBEsol": -0.708, "r²SCAN+rVV10": -0.694, "RPBE": -0.478}, "adsorption energy at the step's foot": {"PBEsol": -3.522, "r²SCAN+rVV10": -3.649, "RPBE": -2.504}}, "agreement_between_methods": ["The barrier for hopping along the step's foot spans 0.111 eV among these 3 methods, or 31% of their mean size.", "The adsorption energy at the step's foot spans 1.145 eV among these 3 methods, or 36% of their mean size."], "rates_per_second": {"about": "At 25, 100, 250 and 400 °C, for crossing one copy of that saddle from the site that its barrier counts from, by transition-state theory with no tunnelling or recrossing. Every method takes PBEsol's prefactors, which treat the adatom alone, on a held slab, as a quantum harmonic oscillator. The prefactors haven't been checked against measurements, and an error of 0.1 eV in a barrier changes a rate 49-fold at 25 °C and 5.6-fold at 400 °C.", "hopping on the terrace": {"prefactor": "1.5e12, 1.5e12, 1.5e12, 1.5e12 (from vibrations of 1.8, 2.0 and 4.4 THz at the site, and 2.5 and 4.5 THz across the saddle)", "note": "The barrier is under 3 kT from 100 °C in RPBE, and from 250 °C in PBEsol and r²SCAN+rVV10. The motion is then no longer by separate hops, and the rate is only a scale.", "PBEsol": "9.8e9, 2.7e10, 8.5e10, 1.6e11", "r²SCAN+rVV10": "1.1e10, 3.0e10, 9.1e10, 1.7e11", "RPBE": "3.7e10, 7.8e10, 1.8e11, 2.9e11", "fastest_over_slowest": "3.8, 2.9, 2.1, 1.8"}, "hopping along the step's foot": {"prefactor": "3.4e12, 3.4e12, 3.4e12, 3.4e12 (from vibrations of 2.5, 2.9 and 4.0 THz at the site, and 1.9 and 4.4 THz across the saddle)", "PBEsol": "3.7e5, 9.3e6, 3.7e8, 2.8e9", "r²SCAN+rVV10": "2.5e6, 4.3e7, 1.1e9, 6.5e9", "RPBE": "2.8e7, 2.9e8, 4.3e9, 1.9e10", "fastest_over_slowest": "75, 32, 12, 6.8"}, "descending by a hop": {"prefactor": "1.5e12, 1.5e12, 1.5e12, 1.5e12 (from vibrations of 2.0, 2.0 and 4.4 THz at the site, and 2.7 and 4.3 THz across the saddle)", "note": "The barrier is under 3 kT from 400 °C in RPBE. The motion is then no longer by separate hops, and the rate is only a scale.", "PBEsol": "1.8e8, 1.1e9, 8.6e9, 2.7e10", "r²SCAN+rVV10": "4.7e7, 3.8e8, 4.0e9, 1.5e10", "RPBE": "5.2e9, 1.6e10, 5.9e10, 1.2e11", "fastest_over_slowest": "1.1e2, 43, 15, 8.1"}}, "sites_and_saddles_in_PBEsol": {"terrace site": {"nearest_neighbours_A": "1 Pt at 2.68, 1 Pt at 2.69, 1 Pt at 2.71", "distance_beyond_the_edge's_row_A": -3.88, "height_over_the_edge's_row_A": 2.29, "most_displaced_atom_of_the_slab": "Pt, by 0.07 Å", "adatom's_Bader_charge_e": 0.3, "adatom's_Hirshfeld_moment_muB": 0.0, "change_in_the_work_function_eV": -0.56, "atoms_around_the_adatom_A": "Ag 0.00 0.00 0.00; Pt 1.43 0.30 -2.25; Pt -1.43 0.30 -2.25; Pt 0.00 -2.04 -1.78; Pt 0.00 2.59 -2.67; Pt 2.78 -2.00 -1.80; Pt -2.78 -2.00 -1.80"}, "saddle on the terrace": {"energy_over_the_terrace_site_eV": 0.129, "nearest_neighbours_A": "2 Pt at 2.63", "distance_beyond_the_edge's_row_A": -3.4, "height_over_the_edge's_row_A": 2.32, "most_displaced_atom_of_the_slab": "Pt, by 0.11 Å", "adatom's_Bader_charge_e": 0.3, "adatom's_Hirshfeld_moment_muB": 0.0, "change_in_the_work_function_eV": -0.58, "adatom's_rough_share_of_the_motion_along_the_path": 0.96, "atoms_around_the_adatom_A": "Ag 0.00 0.00 0.00; Pt -0.74 -1.60 -1.95; Pt 0.71 0.78 -2.41; Pt 2.06 -1.52 -1.88; Pt -2.09 0.75 -2.34; Pt -0.71 3.05 -2.81; Pt 0.69 -3.84 -1.59"}, "site at the brink": {"energy_over_the_terrace_site_eV": -0.069, "nearest_neighbours_A": "1 Pt at 2.68, 2 Pt at 2.69", "distance_beyond_the_edge's_row_A": -1.4, "height_over_the_edge's_row_A": 2.24, "most_displaced_atom_of_the_slab": "Pt, by 0.08 Å", "adatom's_Bader_charge_e": 0.26, "adatom's_Hirshfeld_moment_muB": 0.0, "change_in_the_work_function_eV": -0.58, "atoms_around_the_adatom_A": "Ag 0.00 0.00 0.00; Pt 0.00 -1.89 -1.90; Pt 1.43 0.47 -2.23; Pt -1.43 0.47 -2.23; Pt 0.00 2.73 -2.69; Pt 2.78 -1.84 -1.91; Pt -2.78 -1.84 -1.91"}, "saddle of the descent by a hop": {"energy_over_the_terrace_site_eV": 0.163, "nearest_neighbours_A": "2 Pt at 2.62", "distance_beyond_the_edge's_row_A": 1.02, "height_over_the_edge's_row_A": 1.96, "most_displaced_atom_of_the_slab": "Pt, by 0.08 Å", "adatom's_Bader_charge_e": 0.23, "adatom's_Hirshfeld_moment_muB": 0.0, "change_in_the_work_function_eV": -0.58, "adatom's_rough_share_of_the_motion_along_the_path": 0.99, "atoms_around_the_adatom_A": "Ag 0.00 0.00 0.00; Pt 1.45 0.57 -2.10; Pt -1.45 0.57 -2.10; Pt 0.00 2.85 -2.44; Pt 1.39 -1.67 -3.67; Pt -1.39 -1.67 -3.67"}, "site at the step's foot": {"energy_over_the_terrace_site_eV": -0.708, "nearest_neighbours_A": "2 Pt at 2.72, 2 Pt at 2.79, 1 Pt at 2.86", "distance_beyond_the_edge's_row_A": 2.45, "height_over_the_edge's_row_A": 0.18, "most_displaced_atom_of_the_slab": "Pt, by 0.11 Å", "adatom's_Bader_charge_e": 0.26, "adatom's_Hirshfeld_moment_muB": 0.0, "change_in_the_work_function_eV": -0.24, "atoms_around_the_adatom_A": "Ag 0.00 0.00 0.00; Pt -1.44 0.08 -2.31; Pt 1.45 0.08 -2.31; Pt -1.40 2.33 -0.63; Pt 1.40 2.33 -0.63; Pt 0.00 -2.21 -1.81; Pt 0.00 2.42 -2.92; Pt -2.78 -2.23 -1.86; Pt 2.78 -2.23 -1.86"}, "saddle along the step's foot": {"energy_over_the_terrace_site_eV": -0.296, "nearest_neighbours_A": "1 Pt at 2.60, 1 Pt at 2.85, 1 Pt at 2.91, 1 Pt at 2.94", "distance_beyond_the_edge's_row_A": 2.95, "height_over_the_edge's_row_A": 0.18, "most_displaced_atom_of_the_slab": "Pt, by 0.22 Å", "adatom's_Bader_charge_e": 0.29, "adatom's_Hirshfeld_moment_muB": 0.0, "change_in_the_work_function_eV": -0.3, "adatom's_rough_share_of_the_motion_along_the_path": 0.97, "atoms_around_the_adatom_A": "Ag 0.00 0.00 0.00; Pt -0.04 0.58 -2.53; Pt -0.04 2.75 -0.73; Pt 1.35 -1.74 -1.90; Pt -1.42 -1.74 -1.90; Pt 2.75 0.56 -2.30; Pt -2.83 0.56 -2.31; Pt 2.73 2.79 -0.75; Pt -2.80 2.79 -0.75"}}, "clean_surface": {"work_function_eV": {"PBEsol": 5.7, "r²SCAN+rVV10": 5.69, "RPBE": 5.43}, "largest_Hirshfeld_moment_of_an_atom_muB": {"PBEsol": 0.0, "r²SCAN+rVV10": 0.25, "RPBE": 0.0}}, "free_atom": {"moment_muB": {"PBEsol": 1.0, "r²SCAN+rVV10": 1.0, "RPBE": 1.0}}, "notes_on_the_results": {"doubts": ["The clean slab is magnetic in r²SCAN+rVV10 (up to 0.25 μB on an atom), but not in PBEsol and RPBE. That magnetism may be an error of the functional, which its values then carry."]}, "run_times": ["r²SCAN+rVV10 relaxation of a bulk metal in the DFT code (1 atoms): 10 s on 8 vCPUs (AMD EPYC).", "r²SCAN+rVV10 relaxation of a clean slab (80 atoms): 2,640 s on 16 vCPUs (AMD EPYC).", "PBEsol relaxation of a bulk metal in the DFT code (1 atoms): 7 s on 8 vCPUs (AMD EPYC).", "PBEsol relaxation of a clean slab, 2 runs (80 atoms): 131 to 319 s each on 16 vCPUs (AMD EPYC).", "search for sites and paths on the learned potential PET-MAD-S v1.6.0 (81 atoms): 240 s on 8 vCPUs (Intel Xeon).", "PBEsol single points that steer the search in the DFT code, 4 runs (81 atoms): 81 to 392 s each on 16 vCPUs (AMD EPYC, AMD EPYC 9755, Intel Xeon).", "search for sites and paths on the learned potential PET-OMAD-S v1.0.0, corrected to the DFT points so far, 4 runs (81 atoms): 126 to 264 s each on 8 vCPUs (AMD EPYC, Intel Xeon).", "PBEsol points that settle a minimum, and its search for lower states, in the DFT code, 5 runs (81 atoms): 322 to 694 s each on 16 vCPUs (AMD EPYC, Intel Xeon).", "PBEsol points that settle a saddle, and its search for lower states, in the DFT code, 4 runs (81 atoms): 385 to 1,687 s each on 16 vCPUs (AMD EPYC, Intel Xeon).", "PBEsol single point of a clean slab, with the search for lower states, in the DFT code (80 atoms): 296 s on 16 vCPUs (AMD EPYC).", "PBEsol states of a free atom in the DFT code (1 atoms): 9 s on 8 vCPUs (AMD EPYC).", "PBEsol single points for the adatom's vibrations in the DFT code, 6 runs (81 atoms): 232 to 467 s each on 16 vCPUs (AMD EPYC, AMD EPYC 9755, Intel Xeon).", "r²SCAN+rVV10 single point of a clean slab, with the search for lower states, in the DFT code (80 atoms): 978 s on 16 vCPUs (AMD EPYC).", "r²SCAN+rVV10 states of a free atom in the DFT code (1 atoms): 38 s on 8 vCPUs (AMD EPYC).", "r²SCAN+rVV10 points that settle a minimum, and its search for lower states, in the DFT code, 3 runs (81 atoms): 1,318 to 1,638 s each on 16 vCPUs (AMD EPYC, Intel Xeon).", "r²SCAN+rVV10 points that settle a saddle, and its search for lower states, in the DFT code, 4 runs (81 atoms): 1,493 to 2,643 s each on 16 vCPUs (AMD EPYC, Intel Xeon).", "RPBE relaxation of a bulk metal in the DFT code (1 atoms): 8 s on 8 vCPUs (AMD EPYC).", "RPBE relaxation of a clean slab, 2 runs (80 atoms): 104 to 449 s each on 16 vCPUs (AMD EPYC).", "RPBE single point of a clean slab, with the search for lower states, in the DFT code (80 atoms): 444 s on 16 vCPUs (AMD EPYC).", "RPBE states of a free atom in the DFT code (1 atoms): 10 s on 8 vCPUs (AMD EPYC).", "RPBE points that settle a minimum, and its search for lower states, in the DFT code, 3 runs (81 atoms): 585 to 1,314 s each on 16 vCPUs (AMD EPYC, Intel Xeon).", "RPBE points that settle a saddle, and its search for lower states, in the DFT code, 4 runs (81 atoms): 500 to 1,911 s each on 16 vCPUs (AMD EPYC, Intel Xeon)."]}